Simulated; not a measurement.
{"formula": "ZrSiO4", "space_group": "I4_1/a", "property": "point defect", "of": {"defect": "interstitial O"}, "method": {"name": "HSE06 supercell at one k-point, with the atoms held where r²SCAN left them after a search in PBEsol, and corrected for its size", "program": "VASP 6.6.1, with our DFT code for the band gap and the permittivities, and pydefect 0.10.1 for the correction", "known_error": "This sort of defect wasn't checked systematically, but donors' levels deeper than 0.1 eV were 0.3 eV from measured ones on average, and anion vacancies' 0.5 eV."}, "notes": ["Charges from +4 to −2 were calculated, in a supercell of 96 atoms whose images lie 9.5 Å apart. There, at one mean-value k-point, away from Γ, VASP relaxed 23 defect structures with PBEsol, and then, with r²SCAN, the best at each charge that the defect held. A relaxation stops, often at its first step in the second functional, once it is predicted to gain under 4 meV more in the first or 8 meV in the second, and that gain is counted. One that runs out of steps may have up to 50 meV left. The size correction (after Kumagai and Oba) uses a static permittivity of 13.6 to 15.6 by axis.", "Each charge's spin was chosen in PBEsol, at a k-point that splits degenerate levels, so a higher one may be the true one. Only its likeliest places were calculated, so a lower one may have been missed. Only the nearest neighbours are listed, so longer bonds may be left out.", "The remaining notes are on the crystal's structure and ground state.", "The measured crystal that matches it was made under high pressure, and may be only metastable at normal pressure.", "A real form can lie above another if it is made at high pressure or temperature. DFT can also misrank two forms, as r²SCAN puts rutile above anatase, and hcp Co above bcc.", "The gap in r²SCAN is typically 20 to 30% too narrow, by our tests."], "caution": "Some of these results are doubtful; see the notes after them.", "values": {"host_band_gap_eV": 5.98, "stable_charges": [2, 1, 0, -2], "transition_levels": [{"charges": "+2/+1", "above_valence_band_eV": 0.21, "below_conduction_band_eV": 5.77}, {"charges": "+1/0", "above_valence_band_eV": 1.03, "below_conduction_band_eV": 4.94}, {"charges": "0/-2", "above_valence_band_eV": 3.17, "below_conduction_band_eV": 2.81}]}, "structure": {"origin_choice": 2, "cell": {"a": 4.739, "c": 10.534}, "sites": [["Zr", "4a", 0, 0.25, 0.125], ["Si", "4b", 0, 0.25, 0.625], ["O", "16f", 0.1569, 0.0087, 0.2977]], "relaxed_in": "r²SCAN", "starting_structure": "a measured one from the Crystallography Open Database"}, "ground_state": {"method": "r²SCAN", "program": "our DFT code", "energy_above_hull_meV_per_atom": 69, "magnetic_order": "none"}, "notes_on_the_results": {"notes": ["VASP then ran HSE06 on five of the defect's structures and on the perfect cell, with the atoms held. Those are the states that were stable in r²SCAN or might become so, and the hybrid hasn't tested any other charge. The valence-band top is the perfect cell's highest level, moved by r²SCAN's step from its k-point to the true top, and the gap of 6.0 eV is HSE06's by our DFT code.", "As the Fermi level rises through the gap, the defect's charge goes from +2 to +1, then 0, then −2. (+2/+1) lies 0.21 eV above the valence-band top and 5.77 eV below the conduction-band bottom. (+1/0) lies 1.03 eV above the valence-band top and 4.94 eV below the conduction-band bottom. (0/−2) lies 3.17 eV above the valence-band top and 2.81 eV below the conduction-band bottom. It takes more than one electron at once (negative U), and there the charge −1 lies 0.78 eV higher.", "Counting from the valence-band top, the study from r²SCAN's energies, in the same gap, has (+2/+1) at 0.62 eV; (+1/0) at 1.20 eV; (0/−2) at 3.10 eV.", "At a charge of −2, it has 2 Si at 1.77 to 1.80 Å and 2 Zr at 2.28 to 2.53 Å. At a charge of 0, it has 1 O at 1.45 Å. At a charge of +1, with one unpaired electron and 70% of the atoms' spin on two O, it has 1 O at 1.36 Å, and one Si atom has moved 0.7 Å away from it. At a charge of +2, it has 1 O at 1.31 Å, and one Si atom has moved 0.8 Å away from it.", "At a charge of +2, HSE06 leaves a force of 1.9 eV/Å, net of any in the perfect cell, on an atom, so that state might gain up to some tenths of an eV by relaxing.", "That near the valence-band top, and at so high a charge, (+2/+1) may not lie in the gap at all, given the error of the correction for the cell's size.", "HSE06 often makes so wide a gap too narrow, by a few tenths of an eV or, in the widest, by over 2 eV, so levels may lie further from one edge or both than is given, and one just inside the true gap may be missed.", "The remaining notes are on the crystal's structure and ground state.", "The crystal lies 69 meV per atom above another structure of this formula, a measured one (COD 9005518) in space group I4_1/amd."]}, "run_times": {"this_property": ["Our DFT code, r²SCAN single point (12 atoms, 75 k-points): 5 s on 4 vCPUs (AMD EPYC).", "Our DFT code, HSE06 single point with band energies (12 atoms, 4×4×4 k-mesh, bands at 2 k-points): 21 s on 16 vCPUs (AMD EPYC).", "Our DFT code, r²SCAN single point with band energies (12 atoms, 147 k-points, bands at 4 k-points): 6 s on 4 vCPUs (AMD EPYC).", "Our DFT code, r²SCAN DFPT Γ-point phonons, permittivity and Born charges with their ground state (12 atoms, 75 k-points, further k-points of its own for the field's response): 12 s on 16 vCPUs (AMD EPYC).", "pydefect, finite-size charge corrections, 26 runs: 2 to 4 s each on 4 vCPUs (AMD EPYC), summing to 73 s.", "Its runs, timed or not, include those on the perfect crystal, and the semilocal search for the defect's structures."]}}